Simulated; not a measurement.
{"formula": "Y2PtCu3Ge4", "space_group": "P-4m2", "property": "optical response and colour of a metal", "method": {"name": "r²SCAN", "program": "dft", "known_error": "In our tests on 21 metals, its reflectance near 633 nm missed the measured one by 4 percentage points in the median, but by 19 to 28 in copper, TiN and AuAl₂, and in an earlier test by 38 in VN."}, "notes": ["The spectrum is that of independent particles, without local fields or spin–orbit coupling. The free electrons' damping isn't calculated, but taken as 0.1 eV. The transitions between bands are smeared by 0.1 eV, and their lifetimes, which would smooth peaks and dips, are left out.", "A reflectance is a flat surface's at normal incidence, and the colour is that of its mirror reflection in daylight. They and ε are means over polarisations. The film is free-standing and has that mean ε, and the sunlight is AM1.5G. The sphere is far smaller than the wavelength, and a value for a range is a mean over photon energy.", "r²SCAN puts the filled d bands of Cu too high, so any transitions from them begin too low, in a true metal by some tenths of an eV.", "The lowest plasmon is taken as the first energy at which ε₁ rises through zero with an ε₂ under 2, or under 5 if that zero is sharp. The strongest peak of energy loss can lie far higher. Over 8 eV ε₁ often grazes zero, so the plasmon can be many eV wide, and another zero could have counted. Its energy hasn't been tested against measurement."], "values": {"unscreened_plasma_energy_of_free_electrons_eV": 4.71, "least_unscreened_plasma_energy_over_polarisations_eV": 4.21, "polarisation_of_plasmon_and_onset": "across c", "lowest_plasmon_eV": 15.67, "interband_onset_eV": null, "reflectance_percent": {"450 nm": 53, "550 nm": 51, "633 nm": 55, "650 nm": 56}, "permittivity_at_633_nm": {"ε1": -3.5, "ε2": 16}, "interband_ε2": {"0.5 eV": 62, "0.75 eV": 49, "1 eV": 31, "1.25 eV": 24, "1.5 eV": 20, "2 eV": 16, "3 eV": 12, "5 eV": 8.9}, "plasmonic_quality_−ε1/ε2_at_633_nm": 0.22, "colour_CIELAB": {"L*": 77, "a*": 3, "b*": -1, "C*": 3}, "sunlight_absorbed_by_an_opaque_piece_percent": 38, "daylight_through_a_10_nm_film_percent": 28, "width_of_hyperbolic_range_eV": 0.0, "absorption_of_a_small_sphere_in_water_um2_per_um3": {"400 to 700 nm": 17, "700 to 1350 nm": 6.0}, "mean_interband_ε2_from_800_to_2500_nm": 35}, "structure": {"cell": {"a": 4.134, "c": 10.053}, "sites": [["Y", "2g", 0, 0.5, 0.2507], ["Pt", "1a", 0, 0, 0], ["Cu", "1b", 0.5, 0.5, 0], ["Cu", "2g", 0, 0.5, 0.6299], ["Ge", "1c", 0.5, 0.5, 0.5], ["Ge", "1d", 0, 0, 0.5], ["Ge", "2g", 0, 0.5, 0.8624]], "relaxed_in": "r²SCAN", "starting_structure": "a calculated one from the Alexandria database"}, "ground_state": {"method": "r²SCAN", "program": "dft", "energy_above_hull_meV_per_atom": 50, "magnetic_order": "none"}, "notes_on_the_results": {"notes": ["The free electrons' plasma energy is 4.71 eV (4.9 across c and 4.2 along c). The plasmon is given for light polarised across c, where the crystal conducts best. With the transitions between bands, the lowest plasmon lies at 15.67 eV, where that polarisation's ε₁ rises through zero and ε₂, with the free electrons' part, is 0.68.", "For light polarised across c, the ε₂ of the transitions between bands is already over 1 at 0.3 eV, the lowest energy that is looked at, so no onset is given. A clear window, in which it stays under 1 just above the plasmon, is looked for only where the plasmon lies under 5 eV.", "At 633 nm, by axis, ε is −6.4 + 17i across c and 2.4 + 15i along c. Depending on the polarisation, it reflects 60% across c and 46% along c, a contrast of 14 points.", "The absorption of a small sphere of it in water has no strong, clear peak between 0.5 and 5 eV, but rises to 55 μm² per μm³ by 5 eV. The sphere's plasmon needs ε₁ near −3.5 and a small ε₂.", "From 2.30 eV to 4.43 eV, ε₁ is negative for one polarisation and positive for another, and that is the widest of several such stretches. But to count as hyperbolic it has to be larger in size than ε₂ in both, and no such range is 0.05 eV wide. Within that stretch it comes nearest at 4.24 eV, where ε is −1.4 + 7.5i across c and 1.6 + 10i along c."]}, "run_times": {"this_property": ["r²SCAN single point with independent-particle optics (10 atoms, 384 k-points, 192-point k-mesh for the optics, 145 bands, k·p interpolation between the k-points): 2.8 min on 4 vCPUs (Intel Xeon)."]}}